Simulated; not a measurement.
{"formula": "Cu7Si", "space_group": "Fm-3m", "property": "phonon-limited electrical resistivity", "method": {"name": "Harmonic phonons and their coupling to the electrons by linear response in r²SCAN, without spin–orbit coupling, and then the Boltzmann equation, whose result our own script scales to the converged plasma energy", "program": "dft", "known_error": "In our tests it gave 0.35 to 1.6 times the measured resistivities of 37 compounds, and typically 0.85 times."}, "notes": ["The mesh of phonons stands for a supercell 12 Å wide. The electrons' smearing of 0.4 eV, with which the phonons were calculated, can hide a weak charge-density wave. For the sums over the Fermi surface, the phonons and their coupling were interpolated onto a much denser mesh.", "The wire is a square one along an edge of the cubic cell, whose walls scatter every electron diffusely. Wires in other directions may differ: in our two tests on cubic metals, they gave up to 7% more in NiAl, and about twice as much in ReO₃.", "In our tests on 20 superconductors, λ in r²SCAN was typically 1.5 times the value inferred from experiment."], "caution": "Some of these results are doubtful; see the notes after them.", "structure": {"cell": {"a": 7.167}, "sites": [["Cu", "4a", 0, 0, 0], ["Cu", "24d", 0, 0.25, 0.25], ["Si", "4b", 0.5, 0.5, 0.5]], "relaxed_in": "r²SCAN", "starting_structure": "a calculated one from the Alexandria database"}, "values": {"resistivity_300K_microohm_cm": 6.4, "resistivity_rise_300K_percent_per_K": 0.38, "resistivity_77K_microohm_cm": 0.82, "resistivity_of_8nm_wire_along_best_of_three_axes_300K_microohm_cm": 22, "current_weighted_mean_free_path_300K_nm": 20, "drude_lifetime_300K_fs": 20, "electronic_thermal_conductivity_by_wiedemann_franz_300K_W_per_m_K": 120, "plasma_energy_eV": 6.1, "root_mean_square_fermi_speed_1e6_m_per_s": 0.88, "states_of_both_spins_at_fermi_level_per_eV_per_atom": 0.21, "electron_phonon_coupling_lambda": 0.2, "transport_electron_phonon_coupling": 0.22, "phonon_energy_below_which_half_of_the_transport_coupling_lies_meV": 20, "phonon_energy_below_which_half_of_the_resistivity_at_77K_lies_meV": 17}, "ground_state": {"method": "r²SCAN", "program": "dft", "energy_above_hull_meV_per_atom": 12, "magnetic_order": "none"}, "notes_on_the_results": {"notes": ["The density of states is averaged over much less than 0.1 eV, and a mean over that range differs from it.", "In μΩ cm, the resistivity is 1207 times the transport coupling, λ_tr, over the square of the plasma energy in eV, times 0.94 for how fully 300 K excites the phonons, and times 0.98 for the rest: the current favours the states that scatter least, and the bands change within kT of the Fermi level. The rise with temperature and the value at 77 K are by Ziman's formula, which at 77 K lay 10 to 80% above the full Boltzmann equation in our tests.", "The mean free path isn't scaled to the converged plasma energy, and its convergence with the mesh for the Fermi surface wasn't checked. With an eighth of the points on the mesh for the Fermi surface, the resistivity comes out 4% lower, and the wire's differs by 1%. The full mesh's density of states is within 3% of the converged one. The phonons' own mesh wasn't refined. At q = (0.5, 0.5, 0.5) in the reciprocal axes of the cell that is given, where a distortion would double the primitive cell, the phonons are merely interpolated, so an instability there could be missed."]}, "run_times": {"this_property": ["r²SCAN single point, 2 runs (8 atoms): 8 s (5×5×5 k-mesh) and 11 s (1,024 k-points) on 4 vCPUs (Intel Xeon).", "r²SCAN relaxation (8 atoms, 432 k-points, 2 steps): 10 s on 4 vCPUs (Intel Xeon).", "r²SCAN DFPT electron–phonon coupling with its ground state, Boltzmann resistivity and Eliashberg equations (8 atoms, 432 k-points, 16-point q-mesh, 8,192-point fine k- and q-mesh): 15 min on 60 vCPUs (Intel Xeon).", "Together these used 15 vCPU-hours."]}}